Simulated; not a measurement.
{"reaction": "[Ti(OH)₄(H₂O)₂] + H₄SiO₄ ⇌ [Ti(H₃SiO₄)(OH)₃(H₂O)₂] + H₂O", "what": "Exchange of hydroxide, oxide or water for H₄SiO₄, to give Ti(IV) with 1 × silicate, at a net charge of 0", "ligand": {"name": "silicate", "as_a_neutral_molecule": "H₄SiO₄", "SMILES_without_its_movable_protons,_and_with_its_donors_numbered": "[O-:1][Si]([O-:2])([O-:3])[O-:4]"}, "about": "An equilibrium in water at 25 °C and infinite dilution, of the sort that decides what wet etches, cleans and polishes dissolve and keep in solution. A complex here has one central atom, and is given in its lowest form found, with whatever number of bound waters that has. Ions and ligands are crossed to fill series, so many of these species would really precipitate, polymerise or react further, or form too slowly to be seen, and none of that is considered.", "series": ["Exchange of hydroxide, oxide or water for H₄SiO₄, to give M(IV) with 1 × silicate, at a net charge of 0", "Exchange of hydroxide, oxide or water for L, with a charge of 0, to give Ti(IV) with 1 × L, at a net charge of 0", "Exchange of hydroxide, oxide or water for H₄SiO₄, to give Ti(IV) with n × silicate, at a net charge of 0", "Exchange of hydroxide, oxide or water for H₄SiO₄, to give Ti(IV) with 1 × silicate, at a net charge of q"], "method": {"solvent": "There are two models of the water, both inside a continuum. The fuller one gives each solute 12 explicit outer waters, beyond any that are bound to its centre. The other has no outer waters. The continuum has no hydrogen bonds, and hydrates small or highly charged ions too weakly, so without outer waters a reaction that neutralises charge is often too favourable by many powers of ten.", "structures": "The learned potential OrbMol-v2, with a cheap continuum and corrections from DFT, searched the number of bound waters, the donors, the protons' places, the shape and the conformation. The lowest forms were then relaxed in B3LYP-D4 by PySCF, in C-PCM water with SMD's radii, with def2-SVP on H to F, def2-TZVP on heavier atoms (less the main groups' f functions), and diffuse functions on N, chalcogens and halogens. They were ranked by their free energy in ωB97M-V, the main method, less 8 kJ/mol for each bound water, which is our estimate of its gain from outer waters. The lowest was given outer waters, as were any close second and any likely form with one or two more bound waters, which may last only among outer ones. The lowest of those was then taken, by that method and the potential's vibrations, or by DFT's own where those were in doubt. It's used in every method. The model with no outer waters uses the form from which that cluster was begun, which needn't be its own lowest. Except under its clusters, a species is described below as it is with no outer waters.", "outer_waters": "The learned potential searched about 250 arrangements of the outer waters on that form, and B3LYP-D4 relaxed the whole of the likeliest cluster in which the solute keeps its protons and ligands. Its vibrations are from one-sided differences of DFT's forces, less the potential's estimate of their anharmonic error. A solute X has the chemical potential of X(H₂O)₁₂, less that of (H₂O)₁₂ at a twelfth of the liquid's concentration. One minimum so stands for the liquid's many arrangements. Bound waters may come off as it relaxes, which leaves more than 12 outer ones, and those further ones are subtracted at water's own chemical potential. The solute's conformation isn't searched again among the waters, so it may keep an inner hydrogen bond that they would really open. A free ligand, or an ion with only water's ligands, usually has the mean of two or three independent searches. Any CCSD(T) value with outer waters is ωB97M-V's, plus what CCSD(T) changes in the reaction without them, in which each proton is for this counted as H₃O⁺ less H₂O. There is none if a species has another form among the waters.", "free_energies": "All methods share the terms for nuclear motion: a rigid rotor with B3LYP-D4's unscaled harmonic vibrations, from differences of its forces, with Grimme's free-rotor entropy for modes under about 100 cm⁻¹. Small imaginary wavenumbers, which waters' nearly free turns often give, count as real. The terms include the spin's multiplicity and the symmetry number, which for a complex and its clusters is that of its donors on the nearest ideal polyhedron, halved if it's chiral and its ligand isn't. A linear complex has the whole molecule's, if that is larger. Other forms, conformers and orbital degeneracy aren't counted. Solutes are at 1 mol/L, and water is the pure liquid.", "stand_ins": "So it searched again, with a closed-shell element standing in for the centre, for the outer waters of [Ti(OH)₄(H₂O)₂], and for the outer waters of [Ti(H₃SiO₄)(OH)₃(H₂O)₂]. DFT relaxed both results with the real element, and the second was taken if it was clearly lower or a new form.", "energies": "Final energies are single points by PySCF, in the def2-TZVPD basis with density fitting, in SMD's continuum of water at 25 °C, with SMD18's radii for Br and I and at least 2 Å for each metal. Elements past Kr have def2's scalar-relativistic core potentials, and there is no other relativity, no spin–orbit coupling and no counterpoise correction. The second continuum is C-PCM, with 1.2 times the van der Waals radii (1.32 Å for H, and at least 2.4 Å for metals) and no surface tensions. The values in a vacuum are on the same structures. There most ions with two or more negative charges don't bind their last electrons, which only the basis holds in. CCSD(T) is a composite estimate of its basis limit in a vacuum, with ωB97M-V's solvation energy added: Hartree–Fock in quadruple zeta, MP2's correlation extrapolated from triple and quadruple zeta (both by PySCF), and Psi4's DLPNO-CCSD(T) less its local MP2 in triple zeta, with its normal cut-offs, but for a tight one on pairs and looser ones on triples. The bases are jun-cc-pV(n+d)Z for H, B to F and Al to Cl, cc-pwCVnZ for the d block, and aug-cc-pwCVnZ less its highest diffuse shell for the heavier p block, with core potentials from Cu on. The d block's outer cores and the heavier p block's d shells are correlated, and other cores are frozen. On 14 small reactions of ours, the local approximation was 0.014 eV (0.6% of their mean size) from canonical CCSD(T) on average, and at most 0.04 eV (3%), and bound every complex a little too weakly. The local approximation can err more for a metal's oxo ions than for other species. On seven such reactions it was within 0.04 eV of canonical CCSD(T) for four, and off by 1.0, 2.2 and 2.3 powers of ten for the rest, the last being for HMnO₄'s pKa with no outer waters, which it puts at −2.0 against the canonical −4.3 (about 50% off).", "water": "With outer waters, a water molecule's chemical potential is the step from (H₂O)₁₂ to (H₂O)₁₃, by the means of about 16 searches of each. Without them, it's that of one molecule in the continuum, at 55.34 mol/L.", "properties": "Charges, spins and Wiberg's bond orders are of ωB97M-V's orbitals in SMD, in intrinsic atomic orbitals that are built on the free atoms' Hartree–Fock orbitals. The frontier levels are that calculation's too, where the lowest empty one is often a diffuse state, and the dipole is about the centre of mass.", "tests": "Of 464 species that were searched again with twice the starts, 13 came out over 14 kJ/mol lower with outer waters, which is 2.5 powers of ten in a constant, and 13 as much higher. The largest fall was 25 kJ/mol. Of 925 searches of outer waters on ions that had several, 1 ended over 25 kJ/mol above their middle one, or the lower of two. Such a stray is left out, but wouldn't be noticed in a complex with a ligand, which nearly always has only one. In 189 reactions with no outer waters, ωB97M-V/def2-QZVPPD was 2.9 kJ/mol from the main method on average (4.2% of their free energies' mean size). In 189 reactions with no outer waters, ωB97M-V by Psi4 was 0.9 kJ/mol from the main method on average (1.3% of their free energies' mean size).", "runs": "The runs below include those on rival forms, whose warnings needn't apply to the forms that are used."}, "results": [{"model": "with 12 outer waters", "equation": "[Ti(OH)₄(H₂O)₂] + H₄SiO₄ ⇌ [Ti(H₃SiO₄)(OH)₃(H₂O)₂] + H₂O", "known_error": "We found too few measured constants of this sort to check it. As a rough guide, this is the check of our binding constants. Against 553 binding constants that were measured, or follow from measured constants, ωB97M-V's values with 12 outer waters were 2.5 powers of ten off on average (50% of their mean size), with a mean error of +1.8.", "scatter": "Independent searches of one solute's outer waters scatter by about 6 kJ/mol, which here is a standard deviation of about 1.4 in the value.", "log₁₀ K of exchange": {"ωB97M-V": 2.9, "PBE0-D3(BJ)": 2.6, "r²SCAN-D4": 2.1, "CCSD(T)": 3.3}, "agreement": "The 4 methods agree in sign, and span 1.2, or 41% of ωB97M-V's value. They share the structures and the model of the water, whose errors aren't in that spread."}, {"model": "with no outer waters", "equation": "[Ti(OH)₄(H₂O)₂] + H₄SiO₄ ⇌ [Ti(H₃SiO₄)(OH)₃(H₂O)₂] + H₂O", "known_error": "We found too few measured constants of this sort to check it. As a rough guide, this is the check of our binding constants. Against 553 binding constants that were measured, or follow from measured constants, ωB97M-V's values with no outer waters were 9.3 powers of ten off on average (185% of their mean size), with a mean error of +9.3.", "log₁₀ K of exchange": {"ωB97M-V": 3.7, "PBE0-D3(BJ)": 4.2, "r²SCAN-D4": 4.0, "LC-ωPBE-D3(BJ)": 4.0, "CCSD(T)": 4.0}, "agreement": "The 5 methods agree in sign, and span 0.5, or 14% of ωB97M-V's value. They share the structures and the model of the water, whose errors aren't in that spread.", "in_another_continuum": {"ωB97M-V in C-PCM": 4.3}}], "free_energy's_parts_kJ_per_mol": {"ωB97M-V energy in a vacuum": -69.9, "ωB97M-V SMD solvation": 16.6, "B3LYP-D4 nuclear motion, with spin and symmetry": 32.4, "total with no outer waters": -20.9, "ωB97M-V change to the model with outer waters": 4.2, "total with 12 outer waters": -16.7}, "species": [{"species": "[Ti(OH)₄(H₂O)₂]", "spin": "singlet", "coordination_number": 6, "shape": "distorted octahedral", "opposite_each_other": ["H₂O and OH", "H₂O and OH", "OH and OH"], "bonds_to_the_centre": [{"donor": "OH", "B3LYP-D4_lengths_Å": [1.843, 1.851, 1.873, 1.9], "ωB97M-V_bond_orders": [0.96, 0.92, 0.86, 0.77]}, {"donor": "H₂O", "B3LYP-D4_lengths_Å": [2.32, 2.424], "ωB97M-V_bond_orders": [0.22, 0.17]}], "ωB97M-V_charges_e": {"Ti": 1.49, "OH, on average": -0.43, "H₂O, on average": 0.12}, "most_positive_proton": {"on": "O", "ωB97M-V_charge_e": 0.427, "B3LYP-D4_bond_length_Å": 0.97}, "ωB97M-V_levels_eV": {"highest filled": -10.737, "lowest empty": 0.595}, "ωB97M-V_dipole_D": 10.85, "ωB97M-V_SMD_solvation_energy_kJ_per_mol": -156.3, "CCSD_T1_diagnostic": 0.0224, "B3LYP-D4_zero_point_energy_kJ_per_mol": 260.5, "symmetry_number": 2, "searched": {"relaxations by the learned potential": 264, "constitutions ranked by DFT": 17, "forms that DFT began to relax": 7}, "other_forms": [{"form": "[Ti(OH)₄]", "spin": "singlet", "shape": "tetrahedral", "donors": {"OH": 4}, "free_energy_above_it_with_no_outer_waters_kJ_per_mol": {"ωB97M-V": -23.2, "PBE0-D3(BJ)": -31.7, "r²SCAN-D4": -17.3, "LC-ωPBE-D3(BJ)": -33.4}}, {"form": "[Ti(OH)₄(H₂O)]", "spin": "singlet", "shape": "trigonal bipyramidal", "donors": {"OH": 4, "H₂O": 1}, "free_energy_above_it_with_no_outer_waters_kJ_per_mol": {"ωB97M-V": -15.1, "PBE0-D3(BJ)": -18.9, "r²SCAN-D4": -11.7, "LC-ωPBE-D3(BJ)": -19.8}}], "forms_compared_with_outer_waters": {"about": "Each is from its own search, and as DFT left it. Their free energies are by ωB97M-V and the learned potential's vibrations, and are unsure by about 10 kJ/mol. ", "forms": [{"form": "[Ti(OH)₄(H₂O)₂]", "spin": "singlet", "shape": "octahedral", "donors": {"OH": 4, "H₂O": 2}, "free_energy_kJ_per_mol": 0}, {"form": "[Ti(OH)₄(H₂O)]", "spin": "singlet", "shape": "trigonal bipyramidal", "donors": {"OH": 4, "H₂O": 1}, "free_energy_kJ_per_mol": 0}, {"form": "[Ti(OH)₄]", "spin": "singlet", "shape": "tetrahedral", "donors": {"OH": 4}, "free_energy_kJ_per_mol": 4}]}, "its_clusters_with_outer_waters": [{"hydrogen_bonds_given_to_the_outer_waters": 8, "hydrogen_bonds_taken_from_them": 6, "ωB97M-V_charge_on_them_e": 0.03, "B3LYP-D4_bonds_to_the_centre_Å": {"OH": [1.845, 1.846, 1.859, 1.969], "H₂O": [2.232, 2.536]}, "ωB97M-V_chemical_potential_less_that_with_no_outer_waters_kJ_per_mol": 7.1}, {"hydrogen_bonds_given_to_the_outer_waters": 6, "hydrogen_bonds_taken_from_them": 6, "ωB97M-V_charge_on_them_e": 0.01, "B3LYP-D4_bonds_to_the_centre_Å": {"OH": [1.823, 1.834, 1.872, 1.958], "H₂O": [2.372, 2.415]}, "ωB97M-V_chemical_potential_less_that_with_no_outer_waters_kJ_per_mol": -1.8}]}, {"species": "H₄SiO₄", "spin": "singlet", "the_ligands'_movable_protons_are_on": {"O": 4}, "most_positive_proton": {"on": "O", "ωB97M-V_charge_e": 0.428, "B3LYP-D4_bond_length_Å": 0.969}, "ωB97M-V_most_negative_donor's_charge_e": -0.92, "ωB97M-V_levels_eV": {"highest filled": -11.719, "lowest empty": 0.585}, "ωB97M-V_dipole_D": 0.04, "ωB97M-V_SMD_solvation_energy_kJ_per_mol": -61.8, "CCSD_T1_diagnostic": 0.011, "B3LYP-D4_zero_point_energy_kJ_per_mol": 146.7, "symmetry_number": 2, "searched": {"relaxations by the learned potential": 176, "constitutions ranked by DFT": 1, "forms that DFT began to relax": 5}, "its_clusters_with_outer_waters": [{"hydrogen_bonds_given_to_the_outer_waters": 4, "hydrogen_bonds_taken_from_them": 5, "ωB97M-V_charge_on_them_e": 0.13, "ωB97M-V_chemical_potential_less_that_with_no_outer_waters_kJ_per_mol": 3.9}, {"hydrogen_bonds_given_to_the_outer_waters": 4, "hydrogen_bonds_taken_from_them": 5, "ωB97M-V_charge_on_them_e": 0.13, "ωB97M-V_chemical_potential_less_that_with_no_outer_waters_kJ_per_mol": 3.7}, {"hydrogen_bonds_given_to_the_outer_waters": 4, "hydrogen_bonds_taken_from_them": 5, "ωB97M-V_charge_on_them_e": 0.12, "ωB97M-V_chemical_potential_less_that_with_no_outer_waters_kJ_per_mol": 6.5}]}, {"species": "[Ti(H₃SiO₄)(OH)₃(H₂O)₂]", "spin": "singlet", "coordination_number": 6, "shape": "distorted octahedral", "opposite_each_other": ["H₂O and O of H₃SiO₄", "H₂O and OH", "OH and OH"], "bonds_to_the_centre": [{"donor": "O of H₃SiO₄", "B3LYP-D4_lengths_Å": [1.885], "ωB97M-V_bond_orders": [0.78]}, {"donor": "OH", "B3LYP-D4_lengths_Å": [1.837, 1.857, 1.906], "ωB97M-V_bond_orders": [0.98, 0.92, 0.76]}, {"donor": "H₂O", "B3LYP-D4_lengths_Å": [2.216, 2.355], "ωB97M-V_bond_orders": [0.27, 0.19]}], "ωB97M-V_charges_e": {"Ti": 1.48, "H₃SiO₄": -0.51, "OH, on average": -0.4, "H₂O, on average": 0.12}, "the_ligands'_movable_protons_are_on": {"O": 3}, "most_positive_proton": {"on": "O", "ωB97M-V_charge_e": 0.434, "B3LYP-D4_bond_length_Å": 0.971}, "ωB97M-V_levels_eV": {"highest filled": -10.84, "lowest empty": 0.536}, "ωB97M-V_dipole_D": 11.21, "ωB97M-V_SMD_solvation_energy_kJ_per_mol": -170.7, "CCSD_T1_diagnostic": 0.0198, "B3LYP-D4_zero_point_energy_kJ_per_mol": 358.0, "symmetry_number": 1, "searched": {"relaxations by the learned potential": 660, "constitutions ranked by DFT": 81, "forms that DFT began to relax": 14}, "other_forms": [{"form": "[Ti(H₃SiO₄)(OH)₃(H₂O)]", "spin": "singlet", "shape": "trigonal bipyramidal", "donors": {"O of H₃SiO₄": 1, "H₂O": 1, "OH": 3}, "the_ligands'_movable_protons_are_on": {"O": 3}, "free_energy_above_it_with_no_outer_waters_kJ_per_mol": {"ωB97M-V": -7.0, "PBE0-D3(BJ)": -10.6, "r²SCAN-D4": -2.2, "LC-ωPBE-D3(BJ)": -12.1}}, {"form": "[Ti(H₃SiO₄)(OH)₃]", "spin": "singlet", "shape": "tetrahedral", "donors": {"O of H₃SiO₄": 1, "OH": 3}, "the_ligands'_movable_protons_are_on": {"O": 3}, "free_energy_above_it_with_no_outer_waters_kJ_per_mol": {"ωB97M-V": -5.8, "PBE0-D3(BJ)": -12.8, "r²SCAN-D4": 2.1, "LC-ωPBE-D3(BJ)": -15.9}}], "B3LYP-D4_harmonic_wavenumbers_cm⁻¹": "7i 81 107 110 144 158 173 180 189 197 206 221 238 243 249 254 263 277 285 289 310 316 334 369 379 392 395 495 518 536 539 559 587 638 654 674 717 761 794 799 846 892 925 960 1086 1580 1596 3403 3524 3748 3786 3802 3804 3811 3812 3815 3829", "B3LYP-D4_atoms_Å": "Ti 0.000 0.000 0.000; O -0.554 0.383 1.760; Si -0.228 1.606 2.766; O -1.259 1.755 4.027; O -0.328 3.039 1.980; O 1.311 1.291 3.294; O -1.627 -0.170 -0.835; O 1.230 -0.240 -1.828; O 2.173 0.114 0.901; O 0.348 1.832 -0.391; O 0.347 -1.818 0.157; H 1.771 1.950 3.836; H -0.090 2.903 1.030; H -1.211 1.109 4.748; H 2.123 0.513 1.797; H 1.232 -2.210 0.170; H 2.750 0.707 0.395; H 1.174 -1.105 -2.265; H -2.146 0.618 -1.062; H 1.116 0.426 -2.525; H 1.179 2.144 -0.777", "forms_compared_with_outer_waters": {"about": "Each is from its own search, and as DFT left it. Their free energies are by ωB97M-V and the learned potential's vibrations, and are unsure by about 10 kJ/mol. ", "forms": [{"form": "[Ti(H₃SiO₄)(OH)₃(H₂O)₂]", "spin": "singlet", "shape": "octahedral", "donors": {"O of H₃SiO₄": 1, "OH": 3, "H₂O": 2}, "the_ligands'_movable_protons_are_on": {"O": 3}, "free_energy_kJ_per_mol": 0}, {"form": "[Ti(H₃SiO₄)(OH)₃(H₂O)]", "spin": "singlet", "shape": "trigonal bipyramidal", "donors": {"O of H₃SiO₄": 1, "H₂O": 1, "OH": 3}, "the_ligands'_movable_protons_are_on": {"O": 3}, "free_energy_kJ_per_mol": 2}]}, "its_clusters_with_outer_waters": [{"hydrogen_bonds_given_to_the_outer_waters": 8, "hydrogen_bonds_taken_from_them": 6, "ωB97M-V_charge_on_them_e": 0.21, "B3LYP-D4_bonds_to_the_centre_Å": {"O of H₃SiO₄": [1.862], "OH": [1.85, 1.863, 1.879], "H₂O": [2.228, 2.605]}, "ωB97M-V_chemical_potential_less_that_with_no_outer_waters_kJ_per_mol": 2.5}], "the_first_cluster's_B3LYP-D4_atoms_Å": "Ti 0.000 0.000 0.000; O -0.795 0.600 1.572; Si -0.740 1.535 2.897; O -1.573 0.925 4.159; O -1.439 2.996 2.623; O 0.861 1.686 3.257; O -1.456 -0.242 -1.136; O 1.532 -0.568 -1.515; O 2.177 0.186 1.417; O 0.534 1.711 -0.563; O 0.151 -1.773 0.504; H 1.141 2.339 3.954; H -1.280 3.382 1.714; H -1.166 0.135 4.611; H 1.906 0.821 2.121; H 0.779 -2.496 0.270; H 2.860 0.615 0.864; H 1.539 -1.514 -1.817; H -1.758 0.519 -1.658; H 1.423 -0.038 -2.351; H 1.288 2.019 -1.106; O 1.467 3.522 5.129; H 2.248 4.047 4.896; H 0.694 4.123 4.982; O -0.409 -1.217 5.270; H -0.004 -1.691 4.494; H 0.340 -0.943 5.820; O -1.294 -2.637 -2.501; H -1.387 -1.761 -2.051; H -1.735 -2.531 -3.357; O 1.967 -3.815 0.111; H 2.098 -3.608 -0.834; H 2.628 -3.308 0.627; O 3.891 0.654 -0.735; H 3.190 0.050 -1.074; H 4.732 0.188 -0.855; O -0.852 4.877 4.569; H -1.127 4.277 3.836; H -0.745 5.747 4.155; O 1.286 0.961 -3.727; H 1.790 0.627 -4.485; H 1.827 1.696 -3.360; O 3.208 -2.251 2.058; H 2.910 -1.326 1.864; H 4.098 -2.171 2.431; O 2.704 2.666 -2.121; H 3.016 3.578 -2.028; H 3.354 2.090 -1.654; O 1.389 -3.073 -2.525; H 0.403 -3.001 -2.612; H 1.737 -3.109 -3.428; O 0.571 -2.531 3.127; H 1.544 -2.543 3.024; H 0.269 -2.193 2.250; O -0.942 3.821 0.137; H -0.366 4.600 0.107; H -0.371 3.059 -0.168"}], "run_times": ["a search by a learned potential (OrbMol-v2, with a cheap continuum), with single points by B3LYP-D4 in C-PCM water in PySCF, 3 runs (3 to 18 atoms): 18 to 147 s each on 8 vCPUs (AMD EPYC).", "relaxation of the likeliest forms by B3LYP-D4 in C-PCM water, in PySCF, 4 runs (15 to 21 atoms): 50 to 799 s each on 8 vCPUs (AMD EPYC, Intel Xeon).", "a search by a learned potential (OrbMol-v2, with a cheap continuum), with single points and forces by B3LYP-D4 in C-PCM water in PySCF (18 atoms): 146 s on 8 vCPUs (Intel Xeon).", "relaxation of the likeliest forms by B3LYP-D4 in C-PCM water, in PySCF, 2 runs (3 to 9 atoms): 17 to 154 s each on 4 vCPUs (AMD EPYC).", "vibrations by B3LYP-D4 in C-PCM water, in PySCF, 4 runs (3 to 12 atoms): 5 to 366 s each on 4 vCPUs (AMD EPYC).", "def2-TZVPD single points in PySCF, in four functionals in SMD water, and in ωB97M-V also in C-PCM and a vacuum, 18 runs (3 to 21 atoms): 11 to 940 s each on 4 vCPUs (AMD EPYC, Intel Xeon).", "vibrations by B3LYP-D4 in C-PCM water, in PySCF, 4 runs (15 to 21 atoms): 216 to 541 s each on 16 vCPUs (AMD EPYC).", "a search for forms with more bound waters by a learned potential (OrbMol-v2, with a cheap continuum), with single points by B3LYP-D4 in C-PCM water in PySCF, 2 runs (18 to 24 atoms): 66 to 118 s each on 8 vCPUs (AMD EPYC, Intel Xeon).", "a search of outer waters by a learned potential (OrbMol-v2, with a cheap continuum), 13 runs (45 to 57 atoms): 400 to 972 s each on 32 vCPUs (AMD EPYC, Intel Xeon).", "relaxation with outer waters by B3LYP-D4 in C-PCM water, in PySCF, 23 runs (45 to 57 atoms): 342 to 1,770 s each on 16 vCPUs (AMD EPYC, Intel Xeon).", "a search of outer waters by a learned potential (OrbMol-v2, with a cheap continuum), with a closed-shell stand-in for the centre, 10 runs (45 to 57 atoms): 612 to 1,769 s each on 32 vCPUs (AMD EPYC, Intel Xeon).", "def2-TZVPD single points in PySCF, in three functionals in SMD water, 11 runs (45 to 51 atoms): 561 to 1,201 s each on 16 vCPUs (AMD EPYC, Intel Xeon).", "vibrations with outer waters by B3LYP-D4 in C-PCM water, in PySCF, 10 runs (45 to 57 atoms): 1,294 to 2,338 s each on 32 vCPUs (AMD EPYC, Intel Xeon).", "a search by a learned potential (OrbMol-v2, with a cheap continuum), with single points by B3LYP-D4 in C-PCM water in PySCF (24 atoms): 354 s on 16 vCPUs (AMD EPYC).", "a search by a learned potential (OrbMol-v2, with a cheap continuum), with single points and forces by B3LYP-D4 in C-PCM water in PySCF, 2 runs (24 atoms): 384 to 462 s each on 16 vCPUs (AMD EPYC, Intel Xeon).", "def2-TZVPD single points in PySCF, in three functionals in SMD water, 2 runs (54 to 57 atoms): 907 to 1,099 s each on 32 vCPUs (AMD EPYC)."]}